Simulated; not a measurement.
{"formula": "C4H10CdN6OS2", "space_group": "P2/c", "property": "spin–orbit splittings at the band edges", "method": {"name": "r²SCAN with spin–orbit coupling", "program": "dft", "known_error": "In our tests on 11 semiconductors with no atom heavier than tellurium, r²SCAN's split-off energies were typically 5% under the measured ones (in Carrier and Wei, arXiv:cond-mat/0403409), while its gaps are usually too narrow, and its spin splittings have had only one test against measurement (Sakano et al., arXiv:1205.3005)."}, "notes": ["The bands, and so the gap, were made self-consistent with spin–orbit coupling, with no atom moved.", "The crystal has an inversion, which with time reversal keeps every level twofold, so no band's spins are split.", "Coordinates of k are in the reciprocal axes of the conventional cell.", "The remaining notes are on the crystal's structure and ground state.", "In a crystal of molecules, the gap in r²SCAN+rVV10 was typically 35 to 45% narrower than by G₀W₀ in our tests."], "values": {"r²SCAN_gap_without_the_coupling_eV": 4.05, "r²SCAN_gap_with_the_coupling_eV": 4.05, "valence_top_at": "zone-boundary point k = (0.5, 0, 0)", "conduction_bottom_at": "zone-boundary point k = (0, 0.5, 0)", "valence_spin_splitting_meV": 0, "valence_spin_splitting_coefficient_α_eV_Å": 0, "conduction_spin_splitting_meV": 0, "conduction_spin_splitting_coefficient_α_eV_Å": 0}, "structure": {"cell": {"a": 10.621, "b": 3.855, "c": 15.643, "beta": 123.03}, "sites": [["Cd", "2e", 0, 0.069, 0.25], ["C", "4g", 0.218, 0.2139, 1.001], ["C", "4g", 0.2297, 0.2258, 0.2957], ["O", "2f", 0.5, 0.7413, 0.25], ["N", "4g", 0.2336, 0.0665, 0.0824], ["N", "4g", 0.339, 0.2758, 0.9984], ["N", "4g", 0.3481, 0.3204, 0.3189], ["H", "4g", 0.1405, 0.002, 0.0819], ["H", "4g", 0.3353, -0.0219, 0.1419], ["H", "4g", 0.3271, 0.3989, 0.9374], ["H", "4g", 0.4442, 0.2435, 0.0616], ["H", "4g", 0.4513, 0.4111, 0.7735], ["S", "4g", 0.0411, 0.3338, 0.9003]], "relaxed_in": "r²SCAN+rVV10", "starting_structure": "a measured one from the Crystallography Open Database"}, "ground_state": {"method": "r²SCAN+rVV10", "program": "dft", "energy_above_hull_meV_per_atom": 152, "magnetic_order": "none"}, "notes_on_the_results": {"notes": ["Without the coupling, neither edge is a threefold level that lies clear of the other bands, so no split-off energy is given.", "The remaining notes are on the crystal's structure and ground state.", "Its volume ends 6% smaller than in the measured structure from which it began. The calculation leaves out thermal and zero-point expansion."]}, "run_times": {"this_property": ["r²SCAN single point, 2 runs (48 atoms): 6 s (20 k-points) and 12 s (84 k-points) on 16 vCPUs (AMD EPYC).", "r²SCAN single point with band energies, 3 runs (48 atoms, 20 k-points): from 11 s (bands at 30 k-points) to 19 s (bands at 51 k-points) on 16 vCPUs (AMD EPYC), summing to 45 s.", "r²SCAN+SOC single point with band energies (48 atoms, 20 k-points, with a search for the band edges over many further k-points): 25 s on 16 vCPUs (AMD EPYC).", "Together these used 23 vCPU-minutes."]}}